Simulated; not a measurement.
{"title": "A matched pair for the selective deposition of Mo: MoF₆, with no inhibitor, on O-covered Mo and on Si₃N₄", "precursor": "MoF₆ [molybdenum hexafluoride]", "co-reactant": "H₂ [hydrogen]", "series": ["Selective deposition: MoF₆ [molybdenum hexafluoride], with no inhibitor, on two surfaces. The first is each member in turn, and the second is amorphous Si₃N₄ with 4.3 NH₂ and 4.3 NH per nm²"], "method": "Plane-wave PAW DFT, on periodic slabs. Learned potentials quenched any glass and proposed the poses and paths, and r²SCAN+rVV10 refined the lowest, so it gives the structures, bond lengths and charges. The other functionals' energies are single points on those structures, with hybrids only where the slab has a gap. A lower pose or path may exist, and only a few sorts of first reaction were searched.", "known_errors": "Such calculations failed our test of whether they predict a measured selectivity. A kinetic rule, which we fixed beforehand, turned their energies into a call of growth on one surface, on the other, or with no selectivity. It was right for 22 of 50 published cases (44%), where always saying “no selectivity” is right for 25. Of the 25 selective cases it got 6 and had 3 backwards, and it called 9 of the other 25 selective. Where all the functionals agreed it was right for 19 of 38. On 24 further cases it got 11, as does that same guess. This tests the slabs, the energies and that rule together, and says nothing of any one energy's accuracy. The simpler comparisons of rates that are given here weren't tested themselves, and neither they nor the methods' agreement should be read as a forecast of whether or where a film grows. Each surface is one small, ideal patch, which is taken to stay as it is. A rate is that of the most reactive site that was found, however scarce, so a face with few such sites can seem as reactive as one with many. Steps, grain boundaries, dirt, later reactions, the precursor's decomposition in the gas and the growth of nuclei are left out, so a ratio of first steps' rates isn't a film's selectivity. This method's transition states missed our check against measurements: r²SCAN+rVV10 put 18 of 19, mostly of small molecules on silicon and metals, lower against the gas than experiments do, and was off by 0.38 eV on average (76% of their mean size, or 3.7 decades in a rate at 250 °C), and rev-vdW-DF2 by 0.30 eV (59%). A second check judged r²SCAN+rVV10's mean errors by pass marks that we fixed beforehand. Its measurements are mostly of small molecules, and its desorptions mostly of weakly bound ones, near 200 K. The 55 free-energy barriers to desorption from metals were 22% off, mostly too high, which passes, but is no better than guessing one value for all (rev-vdW-DF2 was 30% off, mostly too low, and misses). Without Au and Ag r²SCAN+rVV10's error is 32%, which would miss. The 31 on bare oxides and graphite were 18% off, which passes (rev-vdW-DF2 was 29% off, and misses). The 20 prefactors of desorption were 1.5 decades off, mostly too high, which only just passes, but is no better than guessing one value for all. The 16 free-energy barriers to a first reaction on metals were 26% off, mostly too low, which misses (rev-vdW-DF2 was 26% off, mostly too low, and misses). The 14 free-energy barriers to a layer's decomposition on metals were 51% off, mostly too high, which misses, and is no better than guessing one value for all (rev-vdW-DF2 was 50% off, and misses). The worst was four times too high, in a perfect layer that left its fragments no free site, and 3 more layers gave no value. The 10 chances that a precursor reacts at a collision were 4.2 decades off, too high in 8, which misses, and is no better than guessing one value for all (rev-vdW-DF2 was 4.0 decades off, too high in 8, and misses). About half of those references are our estimates from the dose that saturates a face, whereas the calculation is for its best site. The 12 chances that H₂ or CH₄ reacts at a collision with a metal were 1.6 decades off, too high in 12, which passes (rev-vdW-DF2 was 1.0 decades off, too high in 10, and passes). The 43 full layers' densities were 27% off, which misses. On metals the outcome was right for 42 of 43 molecules that react on heating, and 18 of 27 that leave whole, which misses. Another 5 of its slowest cases hadn't ended. No rate was checked for a precursor of Mo, Ru or Hf, on a native oxide, or for any precursor on a layer. The Si₃N₄ slab isn't in its lowest form. The values here count from the slab as it was prepared, unless they say otherwise.", "definitions": "Energies are electronic ones, in eV, with no zero-point term. A binding energy, a top and a reaction energy count from the surface and the molecule apart, and are negative where they lie lower. A reaction's top is its highest saddle, or what stands in for one, and its products may lie higher still. Its barrier is that top above the whole molecule's bound state, as it's given. No barrier was searched between that state and the gas or a path's start, so the desorption barrier is taken as the binding's size. A reaction's values are those of the site where its path was followed, and its product may lie lower at another. A table of the fastest reaction's rates takes each method's own fastest at each temperature. A star marks what is bound to the surface, and ·H a molecule or ligand that has taken up a hydrogen.", "rates": {"about": "Rates are by transition-state theory, from each named method's energies on r²SCAN+rVV10's structures, with a value for each temperature. The spread is the range of the methods' logarithms. rev-vdW-DF2 and optB88-vdW are close kin, so their agreement shows little. Gases are ideal, with their translation, rigid rotation, symmetry number and spin. Calculated vibrations are r²SCAN+rVV10's harmonic ones, of the whole molecule and of the surface's light atoms that it engages. A small imaginary one counts as real, and any under 50 cm⁻¹ is raised to that. Estimated vibrations come from a rule of ours, which turns a gas's rigid motions into soft vibrations and is fitted to calculated ones, so their prefactors are only typical ones. On 919 calculated states, most of them outside that fit, it misses the free energy's thermal part by 12% on average (about 13-fold in a rate at 280 °C), and by far more with bulky ligands, so it's shifted to match a like calculated state where there is one. Every site is taken to cover 0.2 nm², to match the calculated one, to ignore its neighbours and to trap each molecule that strikes it while it's empty. Desorption follows from that by detailed balance. “At once” marks a constant over kT/h, about 10¹³ s⁻¹, where this theory fails and no spread is given. A reaction's rate is how fast an unreacted site is converted for good, if that were its only reaction. A product can fall back until its by-product leaves, or until a further step uses it up, which is assumed to take a second. Only the time that a site spends unreacted is counted, so a rate can exceed that step's. An H atom that splits off an arriving molecule on a metal is assumed not to return. The rate includes the wait for a molecule, so it can't exceed the collisions, and methods that all reach that limit may still differ on the barrier. Tunnelling, other conformers and a weakly bound molecule's free gliding are left out, so the spread isn't the whole error. These are single steps on an ideal face, and not rates of growth.", "celsius": [250, 400, 550], "pressures_Pa": {"precursor": 10, "co-reactant": 100}}, "surfaces": {"O-covered Mo": {"is": "Mo(110), with half a layer of O in threefold hollows (2×1)", "note": "The pattern of O is borrowed from W(110).", "work_function_eV": {"r²SCAN+rVV10": 5.17}}, "Si₃N₄": {"is": "amorphous Si₃N₄ with 4.3 NH₂ and 4.3 NH per nm²", "note": "This is one patch of 1.2 nm² of one glass, whose sites differ from each other and from other patches'. Its top has tetrahedra that share an edge, which may be unusually reactive.", "slab's_band_edges_from_the_vacuum_eV": {"r²SCAN+rVV10": {"highest_filled": -4.53, "lowest_empty": -0.76}, "HSE06-D3(BJ)": {"highest_filled": -5.15, "lowest_empty": -0.75}}}}, "precursor_on_the_clean_surfaces": {"O-covered Mo": {"cell": "1.12 nm², 72 atoms before the gas, 3×3 k-points and 570 eV", "doubts": ["Some of these results are doubtful; see the notes after them."], "whole_molecule": {"held_by": "4 bonds between its F and the face's Mo", "shortest_distances_Å": {"its F to the face's Mo": 2.12}, "its_most_stretched_bond": "Mo–F, by 18%", "bader_charge_of_the_bound_molecule_e": -1.28, "binding_energy_eV": {"r²SCAN+rVV10": -2.33, "rev-vdW-DF2": -1.51, "optB88-vdW": -1.73, "spread": "0.82 eV (35%)"}, "vibrations": "calculated", "desorption": {"log10_prefactor_per_second_at_400_C": 15.8, "log10_rate_constant_per_second": {"r²SCAN+rVV10": [-5.5, -0.7, 2.3], "rev-vdW-DF2": [2.4, 5.4, 7.3], "optB88-vdW": [0.3, 3.8, 6.0], "spread": [7.9, 6.1, 5.0]}}}, "fastest_reaction_by_r²SCAN+rVV10_at_400_C": {"equation": "MoF₆ → MoF₅* + F*", "doubts": ["Some of these results are doubtful; see the notes after them."], "sort": "scission of its Mo–F bond", "lengths_at_its_top_Å": {"Mo–F, parting": 3.01}, "bader_charge_of_the_gas's_atoms_at_its_end_e": -1.22, "barrier_eV": {"r²SCAN+rVV10": 0.68, "rev-vdW-DF2": 0.5, "optB88-vdW": 0.54, "spread": "0.18 eV (26%)"}, "reaction_energy_eV": {"r²SCAN+rVV10": -2.63, "rev-vdW-DF2": -1.83, "optB88-vdW": -2.05, "spread": "0.80 eV (30%)"}, "vibrations": "calculated and estimated", "log10_prefactor_per_second_at_400_C": 13.5, "notes_on_the_results": {"doubts": ["A constrained structure stands in for its transition state, so its rate is rough. By r²SCAN+rVV10 at 400 °C its product mostly falls back, so its rate rests on the assumed further step, and would be higher if that is quicker."]}}, "notes_on_the_results": {"doubts": ["The face has rearranged under the bound molecule, in that 2 of its Mo–O bonds parted. The binding includes that, and no barrier to it was searched for."]}}, "Si₃N₄": {"cell": "1.16 nm², 105 atoms before the gas, 1×1 k-points and 570 eV", "whole_molecule": {"held_by": "1 bond between its Mo and the face's N and 4 hydrogen bonds between its F and the face's H", "shortest_distances_Å": {"its Mo to the face's N": 2.32, "its F to the face's H": 2.12}, "bader_charge_of_the_bound_molecule_e": -0.38, "binding_energy_eV": {"r²SCAN+rVV10": -1.23, "rev-vdW-DF2": -0.95, "optB88-vdW": -1.14, "HSE06-D3(BJ)": -1.15, "spread": "0.28 eV (23%)"}, "vibrations": "calculated", "desorption": {"log10_prefactor_per_second_at_400_C": 17.3, "log10_rate_constant_per_second": {"r²SCAN+rVV10": [7.0, 9.3, 10.8], "rev-vdW-DF2": [9.7, 11.4, 12.5], "optB88-vdW": [7.9, 10.0, 11.3], "HSE06-D3(BJ)": [7.8, 9.9, 11.3], "spread": [2.7, 2.1, 1.7]}}}, "fastest_reaction_by_r²SCAN+rVV10_at_400_C": {"equation": "N–H* + MoF₆ → N–MoF₅* + HF", "doubts": ["Some of these results are doubtful; see the notes after them."], "sort": "exchange of its F with the face's N–H", "lengths_at_its_top_Å": {"N–H, parting": 1.43, "Mo–F, parting": 1.9, "Mo–N, forming": 2.2}, "barrier_eV": {"r²SCAN+rVV10": 0.59, "rev-vdW-DF2": 0.58, "optB88-vdW": 0.62, "HSE06-D3(BJ)": 0.6, "spread": "0.04 eV (7%)"}, "reaction_energy_with_the_by_product_in_the_gas_eV": {"r²SCAN+rVV10": -0.37, "rev-vdW-DF2": -0.33, "optB88-vdW": -0.47, "HSE06-D3(BJ)": -0.64, "spread": "0.31 eV (84%)"}, "desorption_barrier_of_the_by_product_eV": {"r²SCAN+rVV10": 0.44, "rev-vdW-DF2": 0.39, "optB88-vdW": 0.44, "HSE06-D3(BJ)": 0.35, "spread": "0.09 eV (20%)"}, "vibrations": "calculated", "log10_prefactor_per_second_at_400_C": 12.1, "notes_on_the_results": {"doubts": ["Another proposed path, which might be lower, came to nothing in DFT."]}}, "other_reactions": [{"equation": "MoF₆ → MoF₅* + F*, opening one of the face's Si–N bonds", "r²SCAN+rVV10": {"reaction_energy_eV": -1.85}, "notes_on_the_results": {"doubts": ["At 400 °C its product mostly falls back."]}}]}}, "co_reactant_on_the_clean_surface": {"O-covered Mo": {"cell": "1.12 nm², 72 atoms before the gas, 3×3 k-points and 540 eV", "whole_molecule": {"held_by": "2 bonds between its H and the face's Mo", "shortest_distances_Å": {"its H to the face's Mo": 1.92}, "its_most_stretched_bond": "H–H, by 14%", "bader_charge_of_the_bound_molecule_e": -0.11, "binding_energy_eV": {"r²SCAN+rVV10": -0.11, "rev-vdW-DF2": -0.03, "optB88-vdW": 0.02, "spread": "0.13 eV (118%)"}, "vibrations": "calculated", "desorption": {"log10_rate_constant_per_second": {"r²SCAN+rVV10": ["at once", "at once", "at once"], "rev-vdW-DF2": ["at once", "at once", "at once"], "optB88-vdW": ["at once", "at once", "at once"]}}}, "fastest_reaction_by_r²SCAN+rVV10_at_400_C": {"equation": "H₂ → H* + H*, on the face's metal atoms", "doubts": ["Some of these results are doubtful; see the notes after them."], "sort": "scission of its H–H bond on the face's metal atoms", "lengths_at_its_top_Å": {"H–H, parting": 1.01}, "bader_charge_of_the_gas's_atoms_at_its_end_e": -0.85, "barrier_eV": {"r²SCAN+rVV10": 0.01, "rev-vdW-DF2": 0.04, "optB88-vdW": 0.07, "spread": "0.06 eV"}, "top_eV": {"r²SCAN+rVV10": -0.1, "rev-vdW-DF2": 0.01, "optB88-vdW": 0.09, "spread": "0.19 eV (190%)"}, "reaction_energy_eV": {"r²SCAN+rVV10": -0.94, "rev-vdW-DF2": -0.77, "optB88-vdW": -0.67, "spread": "0.27 eV (29%)"}, "vibrations": "calculated", "notes_on_the_results": {"doubts": ["By r²SCAN+rVV10 at 400 °C its H could return within a second, so its rate holds only if that H is carried off."]}}, "log10_rate_of_the_fastest_reaction_per_site_per_second": {"r²SCAN+rVV10": [4.7, 4.5, 4.4], "rev-vdW-DF2": [3.7, 3.7, 3.7], "optB88-vdW": [2.9, 3.1, 3.2], "spread": [1.8, 1.4, 1.2]}, "other_reactions": [{"equation": "H₂ → H* + H*, with one H going to the face's O", "r²SCAN+rVV10": {"top_eV": 0.58, "reaction_energy_eV": -0.32}, "notes_on_the_results": {"doubts": ["At 400 °C its product mostly falls back."]}}]}}, "co_reactant_on_what_the_precursor_leaves_at_250_C": {"Si₃N₄": {"the_fragment": "It's the product of N–H* + MoF₆ → N–MoF₅* + HF. The fragment is taken as given. By r²SCAN+rVV10 at 250 °C and 10 Pa it forms at 10^4.0 s⁻¹ for each site. That first reaction has doubts of its own. An atom that is called the face's may be the fragment's.", "cell": "1.16 nm², 110 atoms before the gas, 1×1 k-points and 570 eV", "whole_molecule": {"held_by": "no bond or hydrogen bond, going by distances", "shortest_distances_Å": {"its H to the face's Si": 3.14}, "bader_charge_of_the_bound_molecule_e": 0.0, "binding_energy_eV": {"r²SCAN+rVV10": -0.08, "rev-vdW-DF2": -0.09, "optB88-vdW": -0.11, "HSE06-D3(BJ)": -0.1, "spread": "0.03 eV"}, "vibrations": "calculated", "desorption": {"log10_prefactor_per_second_at_400_C": 12.4, "log10_rate_constant_per_second": {"r²SCAN+rVV10": [12.7, 12.6, 12.6], "rev-vdW-DF2": [12.6, 12.6, 12.5], "optB88-vdW": [12.4, 12.4, 12.4], "HSE06-D3(BJ)": [12.5, 12.5, 12.4], "spread": [0.3, 0.2, 0.2]}}}, "fastest_reaction_by_r²SCAN+rVV10_at_400_C": {"equation": "MoF₅* + H₂ → MoHF₄* + HF", "doubts": ["Some of these results are doubtful; see the notes after them."], "sort": "transfer of its hydrogen to the fragment's F", "lengths_at_its_top_Å": {"H–H, parting": 2.05, "Mo–F, parting": 3.18, "Mo–H, forming": 1.65}, "barrier_eV": {"r²SCAN+rVV10": 0.89, "rev-vdW-DF2": 0.95, "optB88-vdW": 1.01, "HSE06-D3(BJ)": 0.98, "spread": "0.12 eV (13%)"}, "top_eV": {"r²SCAN+rVV10": 0.81, "rev-vdW-DF2": 0.86, "optB88-vdW": 0.9, "HSE06-D3(BJ)": 0.88, "spread": "0.09 eV (11%)"}, "reaction_energy_with_the_by_product_in_the_gas_eV": {"r²SCAN+rVV10": 1.25, "rev-vdW-DF2": 1.23, "optB88-vdW": 1.31, "HSE06-D3(BJ)": 0.86, "spread": "0.45 eV (36%)"}, "the_same_with_the_product_settled_to_a_lower_form_which_the_rates_do_not_use_eV": {"r²SCAN+rVV10": 1.02, "rev-vdW-DF2": 0.99, "optB88-vdW": 1.09, "HSE06-D3(BJ)": 0.54, "spread": "0.55 eV (54%)"}, "desorption_barrier_of_the_by_product_eV": {"r²SCAN+rVV10": 0.64, "rev-vdW-DF2": 0.59, "optB88-vdW": 0.63, "HSE06-D3(BJ)": 0.6, "spread": "0.05 eV (8%)"}, "vibrations": "calculated", "log10_prefactor_per_second_at_400_C": 9.0, "notes_on_the_results": {"doubts": ["Its saddle is very loose, or another motion's."]}}, "log10_rate_of_the_fastest_reaction_per_site_per_second": {"r²SCAN+rVV10": [-6.8, -4.6, -3.3], "rev-vdW-DF2": [-7.2, -5.0, -3.6], "optB88-vdW": [-7.6, -5.2, -3.8], "HSE06-D3(BJ)": [-7.3, -5.1, -3.7], "spread": [0.8, 0.6, 0.5]}}}, "comparison": {"about": "These are calculated steps on ideal slabs, and no forecast of whether or where a film grows, even where the methods agree. A rule that we built on such steps called 22 of 50 published cases of selective deposition rightly (44%), where always saying “no selectivity” gets 25. What follows comes from the same states as the rates above. The precursor's uptake is how often an empty site gains it for at least a second. Where the bound molecule stays that long, every collision is assumed to count, less any that a calculated saddle before that state turns back. Otherwise it's the collisions times the chance of its likeliest reaction that leaves its central atom there. It has a range where a product can fall back or carry that atom off, or where the whole molecule, if it ignored its neighbours, would fill most sites but leaves within a second, as the further step that uses that state up takes a second or no time. Where r²SCAN+rVV10 has a by-product leave within that second, its calculated exit is the further step, and gives no range.", "log10_of_the_precursor's_uptake_on_O-covered Mo_over_that_on_Si₃N₄": {"r²SCAN+rVV10": [0.2, 1.0, 1.3], "rev-vdW-DF2": [2.2, "0.2 to 2.9", "-1.7 to 3.3"], "optB88-vdW": [0.5, "0.7 to 1.8", "-2.3 to 2.4"], "spread": [2.0, 1.9, 3.6]}, "at_400_C": "By r²SCAN+rVV10, on O-covered Mo the precursor binds by 2.3 eV and stays, and is assumed to be taken up at every collision, which is an upper limit, as any barrier on its way in is left out. On O-covered Mo the face has to rearrange to reach its bound state. On Si₃N₄ the precursor is taken up by reacting (N–H* + MoF₆ → N–MoF₅* + HF), at about 10^3 s⁻¹. Its calculated uptake is at least tenfold faster on O-covered Mo by r²SCAN+rVV10, but left undecided between the two by rev-vdW-DF2 and optB88-vdW. It's over 1 s⁻¹ on both by all 3 methods."}, "run_times": {"about": "Measured hours of all the calculations that this pair draws on, most of which other records share. A card is a GPU.", "programs": ["dft", "dft", "PET-MAD-S 1.6.0", "simple-dftd3 1.7"], "r²SCAN+rVV10": {"core_hours": 959.24}, "rev-vdW-DF2": {"core_hours": 64.24}, "optB88-vdW": {"core_hours": 42.56}, "HSE06-D3(BJ)": {"core_hours": 2.89, "card_hours": 0.09}, "searches, and other runs": {"core_hours": 160.13, "card_hours": 0.1}}}